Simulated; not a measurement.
{"formula": "CuCNH2S2", "space_group": "P2_12_12_1", "property": "dielectric response", "method": {"name": "r²SCAN perturbation theory, at 0 K", "program": "dft", "known_error": "In our tests against measurements, in r²SCAN, electronic permittivities over 5, in transition metals' compounds, were typically 16% too high (12 crystals), and static ones under 20 in those compounds were 13% off (10, mostly measured at room temperature), but no tested crystal was molecular or hydrogen-bonded."}, "notes": ["Harmonic stretches of bonds to H lie several per cent above the real ones.", "Our six compounds of Cu had electronic permittivities 15 to 38% too high.", "Any group that turns in the real crystal, and would add to the static permittivity, is held here in one orientation.", "The indices and the reflectance, at normal incidence, hold well below the gap and above the vibrations, and the polarisability is by Clausius and Mossotti's relation. A single permittivity is a mean over directions, and the single index and the reflectance follow from the mean electronic permittivity. The principal indices are listed lowest first, and the birefringence is their spread.", "Tensors have x along a and y in the plane of a and b, and a Born tensor is that of the atom at its site's listed position, with a row for each direction of the field. An element's sites are numbered in the structure's order.", "The listed frequencies are harmonic, at Γ and transverse, with each degenerate set given once. Stability away from Γ wasn't calculated.", "The static permittivity is for a cell that keeps its shape, so it leaves out any part from a piezoelectric strain.", "The remaining notes are on the crystal's structure and ground state.", "r²SCAN puts Cu's and Ag's filled d levels too high, so such a compound's gap is typically 0.6 to 1.1 eV too narrow, and can close."], "caution": "Some of these results are doubtful; see the notes after them.", "values": {"static_permittivity": 6.68, "electronic_permittivity": 5.32, "ionic_permittivity": 1.36, "refractive_index": 2.31, "principal_refractive_indices": [2.038, 2.312, 2.542], "birefringence": 0.503, "reflectance_below_the_gap": 0.156, "electronic_polarisability_Å3_per_formula_unit": 13.2, "static_permittivity_tensor": [[7.65, 0, 0], [0, 6.1, 0], [0, 0, 6.29]], "electronic_permittivity_tensor": [[6.46, 0, 0], [0, 4.15, 0], [0, 0, 5.34]], "born_charges_e": [{"site": "Cu", "mean": 0.56, "tensor": [[0.55, -0.18, 0.03], [-0.29, 0.54, -0.08], [-0.08, -0.18, 0.58]]}, {"site": "C", "mean": 1.6, "tensor": [[2.77, -0.99, -0.39], [-0.73, -0.27, 0.27], [-0.67, -0.26, 2.3]]}, {"site": "N", "mean": -1.46, "tensor": [[-1.29, 0.28, -0.62], [0.23, -0.61, -0.28], [-0.32, 0.18, -2.47]]}, {"site": "H1", "mean": 0.57, "tensor": [[0.28, 0.02, -0.05], [-0.04, 0.48, 0.2], [-0.26, 0.19, 0.96]]}, {"site": "H2", "mean": 0.52, "tensor": [[0.53, 0.02, -0.02], [0.13, 0.7, -0.08], [0.17, 0.04, 0.34]]}, {"site": "S1", "mean": -0.81, "tensor": [[-0.99, 0.09, 0.89], [-0.32, -0.35, 0.11], [0.95, -0.14, -1.08]]}, {"site": "S2", "mean": -0.98, "tensor": [[-1.85, 0.23, -0.1], [0.29, -0.48, -0.14], [-0.18, 0.06, -0.62]]}], "infrared_active_frequencies_cm-1": [66, 79, 88, 96, 100, 107, 120, 127, 127, 139, 145, 152, 156, 162, 184, 195, 202, 203, 215, 216, 226, 254, 263, 272, 363, 368, 376, 438, 440, 444, 533, 533, 537, 571, 578, 586, 609, 612, 613, 641, 645, 646, 808, 817, 830, 1178, 1208, 1224, 1396, 1398, 1405, 1606, 1610, 1611, 3391, 3394, 3399, 3524, 3526, 3528], "permittivity_that_each_adds": [0.05, 0.03, 0.02, 0.01, 0.04, 0.03, 0.13, 0.01, 0.0, 0.07, 0.0, 0.02, 0.02, 0.0, 0.08, 0.04, 0.0, 0.0, 0.0, 0.01, 0.04, 0.0, 0.04, 0.02, 0.0, 0.0, 0.0, 0.01, 0.0, 0.0, 0.09, 0.01, 0.01, 0.22, 0.0, 0.03, 0.01, 0.02, 0.0, 0.0, 0.0, 0.0, 0.11, 0.0, 0.04, 0.01, 0.05, 0.0, 0.02, 0.0, 0.0, 0.03, 0.0, 0.0, 0.02, 0.0, 0.0, 0.0, 0.0, 0.0], "other_optical_frequencies_cm-1": [48, 71, 91, 112, 131, 164, 196, 227, 270, 366, 439, 539, 564, 614, 648, 821, 1178, 1397, 1608, 3391, 3523], "highest_polar_longitudinal_frequency_cm-1": 3532}, "structure": {"cell": {"a": 5.922, "b": 6.651, "c": 9.5}, "sites": [["Cu", "4a", 0.0876, 0.2397, 0.1295], ["C", "4a", 0.0841, 0.0665, 0.7953], ["N", "4a", 0.0013, 0.0905, 0.6674], ["H", "4a", 0.0951, 0.0618, 0.5801], ["H", "4a", 0.1578, 0.6436, 0.846], ["S", "4a", 0.0889, 0.6066, 0.5619], ["S", "4a", 0.14, 0.0183, 0.3152]], "relaxed_in": "r²SCAN", "starting_structure": "a calculated one from the Materials Project"}, "ground_state": {"method": "r²SCAN", "program": "dft", "energy_above_hull_meV_per_atom": 93, "magnetic_order": "none"}, "notes_on_the_results": {"notes": ["The k-mesh may be coarse for the vibrations. It wasn't refined further, since a small error in their forces would change the static permittivity by under 4%.", "Of the 1.36 that the ions add to the mean permittivity, 0.22 comes from the vibration at 571 cm⁻¹ (kinetic energy 68% H and 20% N) and 0.13 from that at 120 cm⁻¹ (65% Cu and 27% S). The polar vibrations' mean frequency, weighted by what each adds and taken over inverse squares, is 189 cm⁻¹. That leaves out those under 79 cm⁻¹, which together add only 0.05.", "The lowest optical vibration's kinetic energy is 51% Cu and 38% S, and the highest one's 91% H."]}, "run_times": {"this_property": ["r²SCAN DFPT Γ-point phonons, permittivity and Born charges with their ground state (28 atoms, 36 k-points, further k-points of its own for the field's response): 2.1 min on 16 vCPUs (Intel Xeon)."]}}